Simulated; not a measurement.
{"series": "Ions by the loss of Me from MMe3(NH3), in the gas", "what_changes": "the central atom, M", "about": "These values are gathered from the members' own records, and the series may have further members that aren't given here. A pair of members is compared in the methods that have both. The methods disagree on it if two put it in opposite orders, each by more than any stated margin, and it's otherwise too close to tell if one is within that margin. Signs are counted likewise. A percentage is null where the mean size is within the margin. Agreement between methods doesn't show that they're right.", "quantities": [{"quantity": "the threshold at 0 K of dissociative attachment, with the electron on what is lost, in eV"}, {"quantity": "the threshold at 0 K of dissociative ionisation, in eV", "methods_and_checks": ["A threshold is the least energy that an electron has to bring for the parts at rest, with no barrier or resonance calculated, and a negative one means that the step gives out energy. Single points in PySCF, in a triple-zeta basis with diffuse functions (quadruple zeta for CCSD(T)), on ωB97X-D3(BJ) structures, with a shared spin–orbit shift and, unless the value is vertical, zero-point energy. A member may never have been made. Each ion has the lowest form that any start reached. Other isomers weren't searched for, and may lie lower. The check that follows covers only the members that are marked as within it. On 16 measured thresholds of dissociative ionisation (of halomethanes, three hydrides and three carbonyls), ωB97M-V is off by a mean of 0.25 eV (2.1%), which passes the limit of 3% that was set beforehand, as do its trends."], "members": [{"member": "e⁻ + BMe3(NH3) → BMe2(NH3)⁺ + CH3 + 2 e⁻", "ωB97M-V": 8.65, "PBE0-D3(BJ)": 8.61, "r²SCAN-D4": 8.45, "B2GP-PLYP-D3(BJ)": 8.56, "CCSD(T)": 8.74}, {"member": "e⁻ + AlMe3(NH3) → AlMe2(NH3)⁺ + CH3 + 2 e⁻", "ωB97M-V": 8.53, "PBE0-D3(BJ)": 8.46, "r²SCAN-D4": 8.38, "B2GP-PLYP-D3(BJ)": 8.45, "CCSD(T)": 8.59}, {"member": "e⁻ + GaMe3(NH3) → GaMe2(NH3)⁺ + CH3 + 2 e⁻", "ωB97M-V": 8.23, "PBE0-D3(BJ)": 8.13, "r²SCAN-D4": 8.06, "B2GP-PLYP-D3(BJ)": 8.16, "CCSD(T)": 8.3}, {"member": "e⁻ + InMe3(NH3) → InMe2(NH3)⁺ + CH3 + 2 e⁻", "ωB97M-V": 7.89, "PBE0-D3(BJ)": 7.74, "r²SCAN-D4": 7.64, "B2GP-PLYP-D3(BJ)": 7.77, "CCSD(T)": 7.91}], "agreement": {"margin": 0.05, "all methods": {"on_each_member's_sign": {"agree": 4, "disagree": 0}, "on_each_pair's_order": {"agree": 6, "disagree": 0}}, "PBE0-D3(BJ) against ωB97M-V": {"on_each_member's_sign": {"agree": 4, "disagree": 0}, "on_each_pair's_order": {"agree": 6, "disagree": 0}, "mean_difference": -0.09, "mean_absolute_difference_as_percent_of_the_mean_size": 1.1, "mean_absolute_difference_in_changes_between_members_as_percent_of_their_mean_size": 14.0}, "r²SCAN-D4 against ωB97M-V": {"on_each_member's_sign": {"agree": 4, "disagree": 0}, "on_each_pair's_order": {"agree": 6, "disagree": 0}, "mean_difference": -0.192, "mean_absolute_difference_as_percent_of_the_mean_size": 2.3, "mean_absolute_difference_in_changes_between_members_as_percent_of_their_mean_size": 12.8}, "B2GP-PLYP-D3(BJ) against ωB97M-V": {"on_each_member's_sign": {"agree": 4, "disagree": 0}, "on_each_pair's_order": {"agree": 6, "disagree": 0}, "mean_difference": -0.09, "mean_absolute_difference_as_percent_of_the_mean_size": 1.1, "mean_absolute_difference_in_changes_between_members_as_percent_of_their_mean_size": 6.2}, "CCSD(T) against ωB97M-V": {"on_each_member's_sign": {"agree": 4, "disagree": 0}, "on_each_pair's_order": {"agree": 6, "disagree": 0}, "mean_difference": 0.06, "mean_absolute_difference_as_percent_of_the_mean_size": 0.7, "mean_absolute_difference_in_changes_between_members_as_percent_of_their_mean_size": 8.5}}}, {"quantity": "the threshold at 0 K of dissociative attachment, with the electron on what remains, in eV"}]}